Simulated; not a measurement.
{"formula": "Mg2HfFe9", "space_group": "R-3m", "property": "plasma frequency and Fermi velocity", "method": {"name": "r²SCAN", "program": "The DFT code and BoltzTraP2 26.3.1", "known_error": "In our tests on 28 metals, its plasma frequencies missed the measured ones by 13% in the median and were mostly too high, most of all in the magnets Fe and FeSn, at 1.7 and 2.6 times the measured."}, "notes": ["BoltzTraP2 interpolated the bands from 968 irreducible k-points. The sums over the Fermi surface are at 300 K, without spin–orbit coupling. The plasma frequency is Drude's, unscreened. All electrons are taken to have one mean free path λ, which isn't calculated. Correlations that make electrons heavier are left out.", "These are the figures of the magnetic order that is given, and can change much with that order.", "The remaining notes are on the crystal's structure and ground state.", "r²SCAN puts the magnetic metals Cr, Fe and Co too low in energy beside many of their compounds, so one that has been made can seem unstable, most of all where that element is among its competing phases.", "r²SCAN can give a metal moments that are too large, or that the real one lacks, and can choose the wrong order."], "values": {"plasma_frequency_eV": 3.76, "rms_fermi_velocity_1e5_m_per_s": 3.4, "resistivity_times_mean_free_path_1e-16_ohm_m2": 15.5, "lowest_plasma_frequency_eV": 3.48, "highest_plasma_frequency_eV": 3.9, "resistivity_times_mean_free_path_along_best_axis_1e-16_ohm_m2": 15.0, "resistivity_times_mean_free_path_along_worst_axis_1e-16_ohm_m2": 16.8, "spin_polarisation_of_current_percent": 64}, "structure": {"cell": {"a": 4.93, "c": 23.925}, "sites": [["Mg", "6c", 0, 0, 0.1434], ["Hf", "3a", 0, 0, 0], ["Fe", "3b", 0, 0, 0.5], ["Fe", "6c", 0, 0, 0.3331], ["Fe", "18h", 0.1669, 0.8331, 0.25]], "relaxed_in": "r²SCAN", "starting_structure": "a calculated one from the Alexandria database"}, "ground_state": {"method": "r²SCAN", "program": "dft", "energy_above_hull_meV_per_atom": 143, "magnetic_order": "ferromagnetic"}, "notes_on_the_results": {"notes": ["The plasma frequency is 3.90 eV in the ab plane and 3.48 along c, with a root mean square of 3.76.", "The resistivity times λ is 15.0 × 10⁻¹⁶ Ω m² in the ab plane and 16.8 along c, with a harmonic mean of 15.5.", "The mean plasma frequency is 3.41 eV for the majority spin and 1.60 eV for the minority spin, which add in squares. In these sums the two spins have 0.16 and 0.49 states per eV and atom, with root-mean-square velocities of 6.19 and 1.66 × 10⁵ m/s. With one relaxation time, the current's spin polarisation is 64%, in favour of the majority spin."]}, "run_times": {"this_property": ["r²SCAN single point with band energies, 9 runs (12 atoms, 784 k-points, spin-polarised): from 20 s (bands at 58 k-points) to 2.0 min (bands at 396 k-points) on 16 vCPUs, summing to 10 min.", "BoltzTraP2, band interpolation and Boltzmann transport, 4 runs (12 atoms, 16 bands): from 9 s (58 irreducible k-points) to 22 s (968 irreducible k-points) on 4 vCPUs (AMD EPYC), summing to 59 s.", "Together these used 2.7 vCPU-hours."]}}